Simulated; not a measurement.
{"formula": "C13H8AgF3N4O3S2", "space_group": "P-1", "property": "effective masses", "method": {"name": "r²SCAN+rVV10 without spin–orbit coupling or phonons, as the bare bands' conductivity masses, averaged over each edge's carriers at 300 K", "program": "The DFT code and BoltzTraP2 26.3.1"}, "notes": ["A carrier's mass is the harmonic mean over directions.", "The distance to the next band is the least at one k-point, among the states within 0.1 eV of the edge.", "A density-of-states mass gives the effective density of states at 300 K, and can lie under the conductivity mass where a band isn't parabolic.", "Values are capped at 50 mₑ. A heavier mass is only rough, and the interpolation's noise can make it far too light.", "Coordinates of k are in the reciprocal axes of the conventional cell.", "The remaining notes are on the crystal's structure and ground state.", "r²SCAN+rVV10 puts Cu's and Ag's filled d levels too high, so such a compound's gap is typically 0.6 to 1.1 eV too narrow, and can close."], "caution": "Some of these results are doubtful; see the notes after them.", "structure": {"cell": {"a": 6.378, "b": 10.561, "c": 11.235, "alpha": 83.86, "beta": 90.35, "gamma": 85.07}, "sites": [["Ag", "1a", 0, 0, 0], ["Ag", "1g", 0, 0.5, 0.5], ["C", "2i", 0.0931, 0.2794, 0.0857], ["C", "2i", 0.2196, 0.636, 0.8269], ["C", "2i", 0.2346, 0.091, 0.5802], ["C", "2i", 0.2689, 0.512, 0.2744], ["C", "2i", 0.2981, 0.2181, 0.0592], ["C", "2i", 0.386, 0.2355, 0.9455], ["C", "2i", 0.3903, 0.9148, 0.8767], ["C", "2i", 0.3944, 0.5987, 0.7521], ["C", "2i", 0.3968, 0.6461, 0.6313], ["C", "2i", 0.4144, 0.1408, 0.1493], ["C", "2i", 0.4164, 0.8242, 0.0728], ["C", "2i", 0.4308, 0.3875, 0.4361], ["C", "2i", 0.4345, 0.4829, 0.2004], ["O", "2i", 0.0283, 0.1186, 0.7767], ["O", "2i", 0.1322, 0.7777, 0.4111], ["O", "2i", 0.1747, 0.3068, 0.6739], ["N", "2i", 0.0318, 0.6476, 0.9917], ["N", "2i", 0.2083, 0.6, 0.9422], ["N", "2i", 0.2652, 0.4645, 0.3903], ["N", "2i", 0.3053, 0.8984, 0.9856], ["H", "2i", 0.1321, 0.5734, 0.2401], ["H", "2i", 0.27, 0.7096, 0.5879], ["H", "2i", 0.3011, 0.2926, 0.8719], ["H", "2i", 0.2963, 0.9761, 0.8099], ["H", "2i", 0.3426, 0.8135, 0.1596], ["H", "2i", 0.3551, 0.1221, 0.2391], ["H", "2i", 0.4264, 0.5208, 0.1069], ["H", "2i", 0.423, 0.3513, 0.5297], ["S", "2i", 0.0057, 0.7358, 0.7711], ["S", "2i", 0.0551, 0.1967, 0.6638], ["F", "2i", 0.1733, 0.9726, 0.588], ["F", "2i", 0.2393, 0.1356, 0.4641], ["F", "2i", 0.4319, 0.0837, 0.6242]], "relaxed_in": "r²SCAN+rVV10", "starting_structure": "a measured one from the Crystallography Open Database"}, "values": {"electron_mass_mₑ": 3.3, "electron_masses_by_direction_mₑ": {"at 28° from [10−1]": 1.4, "at 6° from [1−11]": 8.5, "at 12° from [111]": 16}, "electron_density_of_states_mass_mₑ": 5.4, "effective_density_of_conduction_states_at_300_K_per_cm3": 3.2e+20, "conduction_bottom_at": "zone-boundary point k = (0, 0.5, 0.5)", "distance_to_the_next_conduction_band_eV": 0.01, "hole_mass_mₑ": "over 50", "hole_masses_by_direction_mₑ": {"at 10° from [11−1]": "over 50", "at 14° from the normal to the bc plane": "over 50", "at 5° from [011]": "over 50"}, "hole_density_of_states_mass_mₑ": 14, "effective_density_of_valence_states_at_300_K_per_cm3": 1.3e+21, "valence_top_at": "Γ", "distance_to_the_next_valence_band_eV": 0.18}, "ground_state": {"method": "r²SCAN+rVV10", "program": "dft", "energy_above_hull_meV_per_atom": 316, "magnetic_order": "none"}, "notes_on_the_results": {"notes": ["The valence band comes within 0.02 eV of its top at the zone-boundary point k = (0, 0.5, 0.5) too.", "Holes, whose edge lies at Γ: 54 mₑ at 10° from [11−1], 60 at 14° from the normal to the bc plane and 710 at 5° from [011], with a harmonic mean of 82. Their band comes within 0.02 eV of that edge at the zone-boundary point k = (0, 0.5, 0.5), where the gap counts as direct. Their density-of-states mass, with all bands and valleys, is 13.9 mₑ. At the edge's own wavevector, the next band lies 0.25 eV lower. Among the states within 0.1 eV of the edge, that vertical distance falls to about 0.18 eV.", "The remaining notes are on the crystal's structure and ground state.", "Its volume ends 6% smaller than in the measured structure from which it began. The calculation leaves out thermal and zero-point expansion."], "on_the_method": {"known_error": "We have no test on bands as narrow as its electrons' and holes', whose masses depend strongly on the functional, and whose real carriers often hop as small polarons."}}, "run_times": {"this_property": ["r²SCAN+rVV10 single point with band energies, 6 runs (68 atoms, 12 k-points): from 32 s (bands at 42 k-points) to 1.8 min (bands at 320 k-points) on 16 vCPUs (AMD EPYC), summing to 7.7 min.", "BoltzTraP2, band interpolation and Boltzmann transport (68 atoms, 4 bands, 749 irreducible k-points): 24 s on 4 vCPUs (AMD EPYC).", "Together these used 2.1 vCPU-hours."]}}